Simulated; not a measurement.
{"material": "amorphous SiO₂/largely crystalline HfO₂ with an oxide layer of 50% Ca and 50% Y", "family": "dipole layers between amorphous silica and largely crystalline hafnia", "design": {"dopant": "Ca", "codopant": "Y", "share": 50}, "added_cations_1e14_per_cm2": {"Ca": 3.63, "Y": 3.63}, "method": "Learned potentials made this structure. NEP89 quenched the two films, and PET-MAD relaxed them, and then, with every mass set to 25 u, melted the middle of the stack at 5000 K, held it at 3200 K for 4.5 ps, cooled it to 1400 K in 9 ps and then to 100 K, and relaxed it. r²SCAN at 500 eV (PAW, Γ point, dipole correction) then relaxed it for up to 12 steps, towards 0.12 eV/Å. Atoms tagged 0 stayed where the potentials put them, and those tagged 2 moved as one body. The undoped stacks' and crystalline oxides' values were calculated beforehand in the DFT code, with the same PAW files. A threshold shift is the vacuum step of a blank, which is the same stack with a layer of HfO₂, less this stack's.", "check_against_measurements": "This method missed its check: for six elements, differences between mean shifts were 0.32 V off, where 0.25 was allowed and predicting no change gives 0.44. That supports a large change's direction, and not its size. The other quantities are unchecked. No measured shift was compared for Ca. Measured with Y alone, in other stacks: −0.14 V for 0.1 nm of its oxide, and −0.22 V for 0.7 nm (Zheng et al., IEEE Transactions on Electron Devices, 2022).", "limits": "There is no silicon channel, gate metal or fixed charge, and the layer was put at the interface by hand. The potentials have no explicit long-range electrostatics. PET-MAD's energies favour large dipoles more than r²SCAN's do, so it probably exaggerates differences between layers. The slab's free faces can set its gap. The melt's height is fixed by an assumed volume for each oxide, which the added thickness mostly repeats.", "note": "This is one small glass. Its step scatters from glass to glass by 0.6 to 1.2 V, depending on the layer, so only the mean of many is a prediction. A state's shares are as the DFT code divides it among the atoms, and another division would give other shares.", "zero_of_the_shifts": "The blank only adds HfO₂ to HfO₂, which should shift nothing, yet its vacuum step lies 0.26 ± 0.05 V from that of the stack with no layer, for an unknown cause. So the zero of these shifts is unsure by about that much, and those from the blank were mostly more negative than the measured ones.", "threshold_shift_of_all_cells_V": {"mean": -0.735, "standard_error": 0.08, "cells": 128, "mean_from_the_stack_with_no_layer": -0.47}, "r2SCAN": {"vacuum_step_hafnia_less_silica_eV": -0.859, "slab_gap_eV": 3.721, "highest_filled_state_shares": {"Si": 0.01, "O": 0.94, "Hf": 0.01, "Ca": 0.03, "Y": 0.02}, "lowest_empty_state_shares": {"Si": 0.0, "O": 0.39, "Hf": 0.61, "Ca": 0.0, "Y": 0.0}, "threshold_shift_V": -1.163, "largest_force_left_eV_per_angstrom": 0.799, "dopants": {"Ca": {"effective_coordination_number": 4.75, "oxygen_bond_angstrom": 2.369, "share_of_its_oxygens_on_Si": 0.47, "share_of_its_oxygens_on_Hf": 0.53}, "Y": {"effective_coordination_number": 4.8, "oxygen_bond_angstrom": 2.237, "share_of_its_oxygens_on_Si": 0.56, "share_of_its_oxygens_on_Hf": 0.44}}, "Si_O_Si_bridges": 42, "oxygens_on_one_Si": 13, "O_O_bonds": 0}, "structure_from_the_learned_potentials": {"cell_angstrom": [10.5, 10.5, 29.0], "elements": "Si O Si O Si O Si Si O O O Si O Si O O O Si O O O O Si O Si O O O O Si O O O O O O Si Si Si Si Si O O O O O Si O O O O O O O O O Si O O O Si Si O O O Si O Si O O Si Si O O Hf Hf O O Hf O Hf O O O O Hf Hf O Hf O Hf O O Hf O O O O O Hf O Hf O O O O Hf O O O O Hf O O Hf O O Hf Hf O O Hf O Hf Hf O Hf O O O Hf O O O Hf O O O O O O Hf Hf O O O Ca Ca Y O O Ca Y Ca O Y O O O Y O O", "tags": "010100001111110111111101100110010010111010000111100000100001010011010010121221122121122112221112211121211111221211112211122212121221221222121222111111111111111111", "positions_angstrom": [[3.743, 9.258, 7.43], [8.772, 4.172, 12.735], [0.996, 9.025, 6.588], [4.48, 2.651, 11.39], [5.669, 6.847, 7.596], [3.729, 0.395, 7.643], [1.188, 6.043, 6.269], [9.689, 3.949, 6.038], [8.931, 9.355, 12.832], [1.403, 7.896, 13.237], [10.261, 5.072, 15.889], [8.751, 1.3, 9.52], [3.952, 7.026, 11.492], [1.274, 3.817, 11.072], [6.398, 7.084, 9.021], [8.662, 6.76, 12.73], [5.637, 0.326, 12.001], [7.694, 5.422, 12.581], [0.18, 4.517, 10.063], [9.267, 0.193, 10.614], [7.202, 0.206, 15.114], [0.685, 3.025, 12.284], [3.985, 4.706, 6.39], [6.803, 2.664, 12.446], [5.388, 1.857, 12.481], [5.349, 4.508, 5.465], [6.988, 3.467, 7.298], [8.616, 2.623, 10.471], [3.357, 9.594, 12.609], [10.188, 5.199, 8.703], [9.614, 4.097, 7.665], [0.724, 10.479, 12.687], [8.946, 6.193, 8.988], [3.477, 3.138, 6.629], [2.143, 5.094, 11.705], [4.702, 2.614, 8.71], [5.094, 1.044, 18.54], [7.954, 8.194, 12.305], [3.898, 3.252, 10.018], [4.295, 1.884, 7.326], [8.366, 2.724, 12.081], [2.595, 9.152, 6.281], [4.532, 5.652, 7.641], [8.241, 4.316, 5.332], [0.747, 9.041, 8.199], [2.287, 2.971, 10.058], [3.037, 5.997, 10.686], [7.995, 8.076, 10.658], [1.886, 6.827, 9.849], [8.18, 1.117, 6.294], [0.695, 7.567, 5.922], [9.844, 1.242, 8.303], [0.072, 10.287, 6.1], [0.232, 5.026, 5.451], [1.529, 9.183, 10.765], [2.716, 5.594, 5.865], [6.854, 4.629, 6.147], [5.634, 1.477, 6.514], [7.288, 1.22, 8.705], [6.54, 5.414, 13.651], [9.772, 1.103, 6.652], [9.693, 0.156, 12.214], [5.046, 8.304, 7.093], [3.22, 8.6, 8.823], [7.264, 5.529, 10.988], [7.705, 6.66, 9.908], [6.85, 6.189, 6.657], [1.695, 8.379, 9.409], [0.929, 5.877, 7.88], [10.278, 2.436, 5.854], [1.773, 9.228, 12.425], [7.044, 1.832, 7.209], [4.33, 10.075, 18.227], [2.911, 3.192, 21.655], [5.333, 8.185, 18.462], [1.662, 6.684, 23.241], [5.765, 4.939, 23.665], [6.383, 3.576, 19.082], [2.618, 10.23, 19.482], [0.516, 4.935, 23.668], [1.663, 3.187, 23.241], [6.848, 8.518, 19.768], [8.16, 3.186, 21.656], [1.339, 6.839, 17.729], [4.874, 1.76, 14.023], [9.574, 8.434, 22.137], [6.912, 3.187, 23.242], [4.672, 7.844, 14.837], [2.288, 3.408, 19.564], [0.518, 8.435, 23.662], [4.325, 8.439, 22.137], [5.44, 10.188, 21.852], [3.959, 4.98, 20.054], [5.041, 4.738, 18.216], [2.409, 4.479, 14.613], [0.518, 1.437, 23.664], [8.159, 6.69, 21.655], [9.227, 1.377, 20.02], [6.574, 8.663, 16.984], [0.194, 8.539, 18.033], [2.959, 4.94, 23.614], [8.067, 6.812, 19.536], [0.188, 6.683, 21.852], [1.562, 1.471, 19.523], [4.059, 8.356, 20.072], [1.57, 8.491, 19.683], [8.109, 10.151, 19.599], [6.471, 6.316, 18.463], [0.19, 3.187, 21.851], [2.909, 10.186, 21.654], [9.403, 8.468, 19.951], [9.575, 4.935, 22.138], [8.0, 7.69, 15.0], [5.102, 1.799, 17.141], [0.166, 1.485, 17.727], [6.615, 0.826, 19.079], [8.21, 1.44, 23.613], [1.661, 10.185, 23.239], [8.223, 9.311, 16.052], [4.148, 1.468, 19.845], [9.14, 10.164, 17.859], [9.575, 1.437, 22.138], [5.767, 1.437, 23.667], [6.911, 6.688, 23.24], [8.207, 3.062, 19.355], [2.96, 8.437, 23.612], [2.645, 6.737, 19.5], [2.959, 1.439, 23.607], [1.356, 10.208, 17.834], [8.206, 4.938, 23.61], [4.325, 4.938, 22.138], [9.024, 4.92, 19.714], [8.21, 8.438, 23.614], [8.159, 10.188, 21.656], [0.053, 5.295, 17.829], [5.439, 3.187, 21.853], [2.91, 6.687, 21.655], [5.768, 8.44, 23.664], [0.493, 3.37, 18.39], [0.186, 10.186, 21.852], [3.276, 3.714, 17.9], [4.327, 1.437, 22.136], [6.913, 10.187, 23.242], [5.438, 6.689, 21.85], [3.993, 4.883, 9.963], [9.234, 6.891, 17.932], [10.183, 7.109, 14.611], [6.885, 2.38, 15.95], [0.584, 3.502, 14.478], [9.089, 1.51, 12.89], [5.557, 4.515, 16.291], [3.66, 3.024, 15.728], [6.23, 6.561, 15.504], [3.156, 6.455, 13.747], [6.397, 8.436, 12.645], [5.326, 9.851, 14.212], [1.346, 5.21, 19.72], [4.044, 6.697, 17.978], [8.693, 2.459, 17.516], [4.86, 8.962, 11.132], [10.224, 8.75, 16.075], [0.88, 1.966, 16.0]]}, "structure_after_r2SCAN": {"cell_angstrom": [10.5, 10.5, 29.0], "elements": "Si O Si O Si O Si Si O O O Si O Si O O O Si O O O O Si O Si O O O O Si O O O O O O Si Si Si Si Si O O O O O Si O O O O O O O O O Si O O O Si Si O O O Si O Si O O Si Si O O Hf Hf O O Hf O Hf O O O O Hf Hf O Hf O Hf O O Hf O O O O O Hf O Hf O O O O Hf O O O O Hf O O Hf O O Hf Hf O O Hf O Hf Hf O Hf O O O Hf O O O Hf O O O O O O Hf Hf O O O Ca Ca Y O O Ca Y Ca O Y O O O Y O O", "tags": "010100001111110111111101100110010010111010000111100000100001010011010010121221122121122112221112211121211111221211112211122212121221221222121222111111111111111111", "positions_angstrom": [[3.743, 9.258, 7.43], [8.692, 4.049, 12.628], [0.996, 9.025, 6.588], [4.452, 3.046, 11.335], [5.669, 6.847, 7.596], [3.729, 0.395, 7.643], [1.188, 6.043, 6.269], [9.689, 3.949, 6.038], [8.772, 9.384, 12.811], [1.306, 7.829, 13.137], [9.403, 5.124, 15.486], [8.738, 1.253, 9.489], [3.776, 6.987, 11.588], [1.234, 3.716, 11.0], [6.398, 7.084, 9.021], [8.561, 6.656, 12.732], [5.224, 0.472, 11.481], [7.652, 5.327, 12.487], [0.142, 4.462, 10.036], [9.243, 0.126, 10.554], [6.888, 0.553, 14.506], [0.651, 2.879, 12.179], [3.985, 4.706, 6.39], [6.696, 2.526, 12.359], [5.185, 1.898, 12.206], [5.349, 4.508, 5.465], [6.988, 3.467, 7.298], [8.58, 2.581, 10.408], [3.272, 9.561, 12.875], [10.188, 5.199, 8.703], [9.614, 4.097, 7.665], [0.625, 10.404, 12.649], [8.946, 6.193, 8.988], [3.477, 3.138, 6.629], [2.045, 4.997, 11.672], [4.702, 2.614, 8.71], [4.526, 1.293, 17.906], [7.696, 8.156, 12.557], [3.819, 3.371, 9.901], [4.295, 1.884, 7.326], [8.246, 2.613, 11.983], [2.595, 9.152, 6.281], [4.532, 5.652, 7.641], [8.241, 4.316, 5.332], [0.747, 9.041, 8.199], [2.253, 2.91, 9.96], [2.862, 6.015, 10.717], [7.871, 7.998, 10.837], [1.701, 6.91, 9.933], [8.18, 1.117, 6.294], [0.695, 7.567, 5.922], [9.844, 1.242, 8.303], [0.072, 10.287, 6.1], [0.232, 5.026, 5.451], [1.838, 9.31, 10.782], [2.716, 5.594, 5.865], [6.854, 4.629, 6.147], [5.634, 1.477, 6.514], [7.288, 1.22, 8.705], [6.532, 5.195, 13.593], [9.772, 1.103, 6.652], [9.609, 0.094, 12.159], [5.046, 8.304, 7.093], [3.22, 8.6, 8.823], [7.226, 5.433, 10.912], [7.692, 6.668, 9.942], [6.85, 6.189, 6.657], [1.692, 8.442, 9.433], [0.929, 5.877, 7.88], [10.278, 2.436, 5.854], [1.732, 9.217, 12.476], [7.044, 1.832, 7.209], [3.81, 10.326, 17.486], [2.249, 3.345, 20.962], [4.65, 8.368, 17.509], [1.001, 6.837, 22.548], [5.104, 5.091, 22.972], [5.719, 3.959, 18.419], [2.076, 10.341, 18.822], [-0.146, 5.088, 22.974], [1.001, 3.339, 22.548], [6.103, 8.657, 19.02], [7.499, 3.338, 20.962], [0.599, 6.948, 17.129], [4.558, 1.804, 13.699], [8.912, 8.587, 21.444], [6.251, 3.34, 22.548], [4.515, 7.938, 15.25], [1.614, 3.542, 18.95], [-0.144, 8.588, 22.968], [3.663, 8.591, 21.444], [4.778, 10.341, 21.158], [3.267, 5.13, 19.379], [4.257, 4.906, 17.505], [1.687, 4.711, 14.507], [-0.144, 1.59, 22.971], [7.498, 6.842, 20.961], [8.584, 1.492, 19.338], [6.299, 9.316, 16.524], [-0.418, 8.686, 17.522], [2.297, 5.093, 22.92], [7.315, 6.991, 18.843], [-0.473, 6.836, 21.158], [0.947, 1.579, 18.952], [3.418, 8.55, 19.274], [0.907, 8.635, 19.127], [7.383, 10.274, 18.884], [5.816, 6.539, 17.546], [-0.471, 3.34, 21.158], [2.247, 10.339, 20.96], [8.687, 8.608, 19.286], [8.914, 5.087, 21.445], [7.492, 8.0, 14.406], [4.602, 2.08, 16.534], [-0.421, 1.581, 17.286], [6.025, 1.21, 18.559], [7.548, 1.593, 22.92], [1.0, 10.338, 22.545], [7.927, 9.698, 15.416], [3.521, 1.612, 19.185], [8.658, 10.392, 17.288], [8.914, 1.59, 21.444], [5.105, 1.589, 22.973], [6.249, 6.84, 22.547], [7.435, 3.147, 18.69], [2.298, 8.59, 22.918], [1.972, 6.887, 18.864], [2.297, 1.591, 22.913], [0.823, 10.303, 17.259], [7.545, 5.091, 22.916], [3.663, 5.091, 21.445], [8.314, 5.085, 18.997], [7.548, 8.59, 22.92], [7.497, 10.341, 20.963], [-0.708, 5.392, 17.397], [4.777, 3.34, 21.16], [2.248, 6.84, 20.961], [5.106, 8.592, 22.971], [-0.164, 3.497, 17.854], [-0.475, 10.338, 21.158], [2.619, 3.73, 17.289], [3.665, 1.59, 21.442], [6.251, 10.34, 22.549], [4.777, 6.842, 21.157], [3.748, 4.997, 9.793], [8.494, 7.11, 17.256], [10.083, 7.117, 14.437], [6.311, 2.722, 15.151], [-0.031, 3.583, 14.202], [9.03, 1.468, 12.808], [4.722, 4.779, 15.562], [2.97, 2.972, 15.158], [6.184, 6.511, 15.317], [2.984, 6.38, 13.919], [6.084, 8.56, 12.529], [5.023, 9.919, 14.22], [0.667, 5.361, 19.136], [3.297, 6.801, 17.347], [8.051, 2.654, 16.893], [4.551, 8.984, 11.069], [9.823, 8.956, 15.542], [0.404, 2.018, 15.593]]}, "run_times": ["melt and quench of 2 cells with the learned potential PET-MAD, 64 runs (162 atoms): 2,284 to 5,014 s each on 4 vCPUs (AMD EPYC, Intel Xeon).", "r²SCAN relaxation, 128 runs (162 atoms): 101 to 951 s each on 16 vCPUs (AMD EPYC, Intel Xeon).", "HSE06 single point, 4 runs (162 atoms): 421 to 576 s each on 16 vCPUs (AMD EPYC)."]}